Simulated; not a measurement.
{"formula": "Ce(SO4)2·4H2O", "space_group": "Fddd", "property": "phonon spectrum", "method": {"name": "harmonic phonons by finite displacements in r²SCAN+rVV10", "program": "The DFT code for the forces and phonopy 4.13 for the interpolation, with our own scripts for the force constants and sums", "known_error": "In our tests of r²SCAN on insulators without moments, the highest optical frequency at Γ, without any longitudinal shift, was typically 1.3% from the measured one (91 crystals) and the entropy at 298 K 1.2% (62), with nine in ten within about 6 and 4%, but one soft polar mode was 30% too low."}, "notes": ["The force constants are from frozen waves at 5 distinct wavevectors, on a superlattice that is at least 11 Å across.", "The LO–TO splitting is from Born charges and ε∞ found by perturbation theory with r²SCAN.", "The sums over the modes are given whether or not the crystal survives to each temperature, and leave out anharmonicity and thermal expansion.", "An instability between the calculated wavevectors could be missed, as could a weak one to a uniform strain.", "The Debye temperature is that of a Debye spectrum with the same mean frequency, and can lie far from the usual one, which rests on the sound waves.", "A negative frequency is an imaginary one.", "Wavevectors q are in the reciprocal axes of the conventional cell. After ≡ comes the shortest equivalent one.", "The remaining notes are on the crystal's structure and ground state.", "The gap in r²SCAN+rVV10 is typically 20 to 30% too narrow, by our tests."], "caution": "Some of these results are doubtful; see the notes after them.", "structure": {"origin_choice": 2, "cell": {"a": 5.504, "b": 12.199, "c": 26.688}, "sites": [["Ce", "8a", 0.125, 0.125, 0.125], ["H", "32h", 0.0535, 0.0042, 0.3045], ["H", "32h", 0.1228, 0.3485, 0.9781], ["S", "16g", 0.125, 0.125, 0.4319], ["O", "32h", 0.0931, 0.3589, 0.7128], ["O", "32h", 0.0999, 0.0274, 0.8511], ["O", "32h", 0.1064, 0.3151, 0.3053]], "relaxed_in": "r²SCAN+rVV10", "starting_structure": "a calculated one from the Materials Project"}, "values": {"has_imaginary_modes": null, "highest_frequency_cm-1": 3473, "optical_frequencies_at_gamma_cm-1": [20, 33, 68, 70, 70, 84, 95, 98, 105, 108, 113, 115, 126, 126, 128, 128, 138, 140, 144, 150, 153, 158, 160, 161, 164, 169, 172, 173, 184, 194, 195, 196, 208, 223, 226, 247, 255, 259, 265, 267, 270, 275, 279, 390, 391, 396, 401, 401, 402, 406, 407, 408, 426, 430, 431, 453, 457, 470, 478, 514, 520, 524, 530, 567, 572, 574, 576, 576, 577, 580, 585, 586, 595, 632, 632, 633, 635, 636, 637, 638, 644, 656, 656, 658, 660, 670, 675, 694, 696, 705, 706, 757, 765, 818, 819, 987, 989, 1007, 1010, 1014, 1015, 1021, 1025, 1076, 1113, 1124, 1135, 1139, 1142, 1143, 1147, 1630, 1631, 1644, 1646, 1653, 1653, 1663, 1674, 3263, 3264, 3265, 3265, 3277, 3277, 3290, 3398, 3419, 3420, 3432, 3432, 3439, 3440, 3461, 3473], "frequencies_at_zone_boundary_cm-1": {"q = (0, 0, 1)": [14, 14, 26, 26, 68, 68, 72, 72, 79, 79, 97, 97, 112, 112, 115, 115, 128, 128, 130, 130, 144, 144, 153, 153, 159, 159, 163, 163, 172, 172, 185, 185, 200, 200, 214, 214, 218, 218, 251, 251, 268, 268, 272, 272, 276, 276, 390, 390, 399, 399, 404, 404, 408, 408, 414, 414, 433, 433, 455, 455, 474, 474, 516, 516, 528, 528, 572, 572, 572, 572, 576, 576, 582, 582, 592, 592, 633, 633, 634, 634, 637, 637, 641, 641, 657, 657, 659, 659, 673, 673, 694, 694, 706, 706, 765, 765, 819, 819, 988, 988, 1009, 1009, 1014, 1014, 1023, 1023, 1118, 1118, 1137, 1137, 1143, 1143, 1151, 1151, 1630, 1630, 1645, 1645, 1653, 1653, 1673, 1673, 3263, 3263, 3265, 3265, 3277, 3277, 3398, 3398, 3420, 3420, 3432, 3432, 3440, 3440, 3473, 3473], "q = (1, 0, 0) ≡ (0, 1, 1)": [23, 23, 76, 76, 78, 78, 85, 85, 91, 91, 102, 102, 106, 106, 118, 118, 121, 121, 125, 125, 149, 149, 152, 152, 166, 166, 174, 174, 179, 179, 186, 186, 202, 202, 223, 223, 226, 226, 246, 246, 261, 261, 267, 267, 285, 285, 385, 385, 390, 390, 408, 408, 408, 408, 409, 409, 427, 427, 459, 459, 460, 460, 533, 533, 542, 542, 573, 573, 576, 576, 584, 584, 595, 595, 613, 613, 615, 615, 619, 619, 622, 622, 645, 645, 653, 653, 666, 666, 667, 667, 692, 692, 700, 700, 791, 791, 792, 792, 988, 988, 1007, 1007, 1011, 1011, 1082, 1082, 1097, 1097, 1124, 1124, 1142, 1142, 1171, 1171, 1647, 1647, 1649, 1649, 1650, 1650, 1654, 1654, 3264, 3264, 3266, 3266, 3286, 3286, 3296, 3296, 3431, 3431, 3441, 3441, 3454, 3454, 3457, 3457], "q = (0, 1, 0)": [26, 26, 76, 76, 82, 82, 87, 87, 89, 89, 100, 100, 107, 107, 112, 112, 121, 121, 132, 132, 149, 149, 152, 152, 166, 166, 169, 169, 177, 177, 194, 194, 200, 200, 215, 215, 231, 231, 239, 239, 267, 267, 267, 267, 284, 284, 386, 386, 390, 390, 406, 406, 407, 407, 414, 414, 423, 423, 458, 458, 462, 462, 533, 533, 542, 542, 572, 572, 580, 580, 581, 581, 595, 595, 611, 611, 615, 615, 619, 619, 622, 622, 644, 644, 655, 655, 665, 665, 667, 667, 692, 692, 700, 700, 791, 791, 792, 792, 988, 988, 1007, 1007, 1011, 1011, 1086, 1086, 1096, 1096, 1121, 1121, 1141, 1141, 1171, 1171, 1648, 1648, 1648, 1648, 1650, 1650, 1654, 1654, 3265, 3265, 3266, 3266, 3282, 3282, 3299, 3299, 3431, 3431, 3441, 3441, 3453, 3453, 3457, 3457], "q = (1/2, 1/2, 1/2)": [54, 59, 63, 64, 72, 73, 82, 91, 94, 101, 102, 110, 114, 118, 124, 125, 133, 135, 136, 138, 139, 141, 141, 148, 148, 149, 163, 165, 176, 178, 183, 190, 193, 202, 205, 206, 208, 221, 251, 252, 258, 266, 271, 272, 279, 282, 386, 390, 392, 399, 404, 410, 411, 416, 417, 423, 424, 430, 451, 463, 463, 475, 544, 549, 549, 554, 564, 566, 568, 570, 575, 577, 587, 590, 598, 602, 603, 610, 616, 634, 637, 638, 649, 649, 666, 666, 671, 674, 678, 678, 717, 724, 724, 736, 763, 770, 771, 775, 1004, 1006, 1008, 1008, 1008, 1011, 1039, 1041, 1079, 1090, 1113, 1119, 1148, 1164, 1165, 1190, 1634, 1642, 1643, 1643, 1648, 1657, 1658, 1670, 3266, 3271, 3272, 3275, 3276, 3281, 3284, 3290, 3428, 3430, 3430, 3433, 3440, 3452, 3465, 3466]}, "dispersion_cm-1": {"(ζ, 0, 0)": {"ζ = 0": [0, 0, 0, 20, 33, 69, 70, 70, 88, 95, 98, 105, 108, 113, 115, 126, 128, 128, "…", 3439, 3440, 3455, 3461, 3473], "ζ = 1/2*": [59, 63, 64, 67, 79, 89, 91, 93, 93, 94, 98, 99, 108, 118, 119, "…", 3437, 3441, 3454, 3459, 3466], "ζ = 1": [23, 23, 76, 76, 78, 78, 85, 85, 91, 91, 102, 102, 106, 106, 118, 118, 121, 121, 125, 125, 149, 149, 152, 152, 166, 166, 174, 174, 179, 179, "…", 3296, 3296, 3431, 3431, 3441, 3441, 3454, 3454, 3457, 3457]}, "(0, ζ, 0)": {"ζ = 0": [0, 0, 0, 20, 33, 68, 70, 70, 84, 95, 98, 106, 108, 113, 115, 126, 126, 128, "…", 3439, 3440, 3449, 3461, 3473], "ζ = 1/2*": [-11, 39, 40, 75, 77, 79, 80, 87, 89, 94, 96, 101, 103, 108, 108, "…", 3441, 3443, 3451, 3460, 3466], "ζ = 1": [26, 26, 76, 76, 82, 82, 87, 87, 89, 89, 100, 100, 107, 107, 112, 112, 121, 121, 132, 132, 149, 149, 152, 152, 166, 166, 169, 169, 177, 177, "…", 3299, 3299, 3431, 3431, 3441, 3441, 3453, 3453, 3457, 3457]}, "(0, 0, ζ)": {"ζ = 0": [0, 0, 0, 20, 33, 68, 70, 70, 84, 95, 98, 105, 108, 113, 115, 126, 126, 128, "…", 3432, 3439, 3440, 3473, 3473], "ζ = 1/2*": [7, 14, 19, 32, 37, 67, 68, 74, 83, 97, 100, 101, 101, 109, 115, "…", 3432, 3439, 3440, 3473, 3473], "ζ = 1": [14, 14, 26, 26, 68, 68, 72, 72, 79, 79, 97, 97, 112, 112, 115, 115, 128, 128, 130, 130, 144, 144, 153, 153, 159, 159, 163, 163, 172, 172, "…", 3398, 3398, 3420, 3420, 3432, 3432, 3440, 3440, 3473, 3473]}}, "density_of_states": {"bin_width_cm-1": 200, "percent_of_modes": [24, 12, 18, 16, 1, 11, 0, 0, 6, 0, 0, 0, 0, 0, 0, 0, 6, 6]}, "mean_frequency_cm-1": 878, "mean_frequency_by_element_cm-1": {"Ce": 153, "H": 1639, "S": 669, "O": 466}, "debye_temperature_of_the_mean_frequency_K": 1684, "widest_gap_cm-1": 1589, "branch_groups": [{"branches": 46, "range_cm-1": [0, 308], "kinetic_energy_percent": {"O": 77, "Ce": 12}}, {"branches": 12, "range_cm-1": [382, 434], "kinetic_energy_percent": {"O": 89}}, {"branches": 4, "range_cm-1": [450, 478], "kinetic_energy_percent": {"O": 89}}, {"branches": 28, "range_cm-1": [514, 680], "kinetic_energy_percent": {"H": 55, "O": 34, "S": 11}}, {"branches": 8, "range_cm-1": [691, 819], "kinetic_energy_percent": {"H": 89}}, {"branches": 16, "range_cm-1": [987, 1202], "kinetic_energy_percent": {"O": 67, "S": 32}}, {"branches": 8, "range_cm-1": [1630, 1674], "kinetic_energy_percent": {"H": 93}}, {"branches": 8, "range_cm-1": [3263, 3398], "kinetic_energy_percent": {"H": 94}}, {"branches": 8, "range_cm-1": [3419, 3473], "kinetic_energy_percent": {"H": 94}}], "zero_point_energy_meV_per_atom": 163.3, "vibrational_free_energy_meV_per_atom": {"50 K": 163, "100 K": 162, "200 K": 154, "298 K": 142, "600 K": 78, "1000 K": -52}, "vibrational_entropy_J_per_K_mol_atoms": {"50 K": 1.4, "100 K": 4.3, "200 K": 9.7, "298 K": 14.5, "600 K": 25.8, "1000 K": 35.9}, "isochoric_heat_capacity_J_per_K_mol_atoms": {"50 K": 2.6, "100 K": 5.8, "200 K": 10.3, "298 K": 13.5, "600 K": 18.4, "1000 K": 21.0}, "isochoric_specific_heat_at_298_K_J_per_g_K": 0.771, "mean_on_site_force_constant_N_per_m": {"Ce": 311, "H": 248, "S": 1180, "O": 418}, "rms_displacement_along_one_axis_at_298_K_Å": null, "rms_displacement_along_one_axis_at_0_K_Å": null, "rms_displacement_by_axis_at_298_K_Å": null}, "ground_state": {"method": "r²SCAN+rVV10", "program": "dft", "energy_above_hull_meV_per_atom": 0, "magnetic_order": "none"}, "notes_on_the_results": {"notes": ["No mode is imaginary at the wavevectors that were calculated. Between them the interpolation dips to 32i cm⁻¹ in a few modes, which is probably its own error. Calculated directly at q = (1/5, 1, 1), where it gave 32i, the lowest mode is 22 cm⁻¹. The interpolation dips at q = (0, 2/5, 0) too, where there is no direct result.", "The mode of 14 cm⁻¹ at the zone-boundary point q = (0, 0, 1) is within the calculation's noise of zero, and so might be imaginary.", "The optical frequencies at Γ are without the shift of the longitudinal modes, which takes none above the highest.", "The zone's boundary is listed only where a wave doubles the cell. The softest mode there has 49% of its kinetic energy on O, 34% on Ce and 15% on S, and moves the atoms mostly along a.", "The displacements are unsettled and may be far off, and the sums at 50 to 200 K are less sure than the rest, since they rest on the longest waves, which the interpolation makes too soft.", "The dispersion's lines are in the reciprocal axes of the conventional cell, and run from Γ up to the wave that doubles the primitive cell. A point with * is interpolated, which is least sure for the lowest branches, and can make a real mode imaginary. At ζ = 0 the longitudinal modes have their shift for that direction. Here the interpolation may well make the lowest modes too soft. Only the lowest and the highest modes are listed, and … stands for the rest."]}, "run_times": {"this_property": ["r²SCAN+rVV10 single point, 179 runs: from 12 s (46 atoms, 72 k-points) to 5.0 min (230 atoms, 3×3×3 k-mesh) on 16 vCPUs, summing to 2.9 h.", "r²SCAN DFPT permittivity and Born charges with their ground state (46 atoms, 81 k-points, 160-point k-mesh for the field's response in a reduced basis): 11 min on 16 vCPUs (AMD EPYC).", "phonopy, phonon spectrum and thermal properties from given force constants (46 atoms): 29 s on 4 vCPUs (AMD EPYC).", "phonopy, phonon density of states from given force constants (46 atoms): 12 s on 4 vCPUs (AMD EPYC).", "phonopy, phonon dispersion from given force constants (46 atoms): 3 s on 4 vCPUs (AMD EPYC).", "Together these used 49 vCPU-hours."]}}